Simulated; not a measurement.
{"material": "amorphous La₀.₆Zn₀.₄O₁.₃ on GaN", "family": "amorphous insulators on GaN and silicon carbide", "design": {"channel": "GaN", "host": "La", "guest": "Zn", "share": 0.4, "nitrogen": 0}, "what": "one periodic stack of amorphous La₀.₆Zn₀.₄O₁.₃ and GaN(0001), with two interfaces", "formula": "Ga120La28Zn19H18N120O70", "method": "Quenched from the melt with the learned potential PET-MAD, and partly relaxed in r²SCAN with the channel's inner planes held. The barriers use this stack's line-up, HSE06 edges for the channel, and dielectric-dependent PBE0 edges for the vibrating glass. The channel is two mirrored halves, whose backs are capped with hydrogen and face each other across a gap.", "check_against_measurements": {"summary": "Barriers for holes were compared with 18 photoemission values from three groups, mostly of simple oxides on GaN. A change of insulator within one group's values was 0.63 eV off, against 1.03 eV for predicting no change, but among the metal oxides alone it was hardly better than predicting no change. Barriers for electrons failed the same check (1.6 eV off, no better than no change), and oxynitrides, the interface's own dipole and the other properties are unchecked.", "properties": {"barrier for holes": {"bar": "missed, with an error in a change of 0.63 eV, where 0.5 was allowed and predicting no change gives 1.03", "least_change_taken_as_resolved": "0.65 eV"}}, "failed": {"barrier for electrons": "an error in a change of 1.63 eV, against a bar of 0.50 and 1.60 for predicting no change"}}, "caveats": ["The hybrid's gaps of these glasses can miss those of real films by about 2 eV either way. Silica's is 9.9 eV against a measured 8.9 (Afanas'ev and Stesmans, 2000), and MgO's barriers on GaN are 2.3 eV for holes and 0.1 for electrons, against a measured 1.2 and 2.8 (Supardan and colleagues, 2019)."], "caution": "Some of these results are doubtful; see the notes after them.", "against_photoemission": "This very pair wasn't compared. In the check's La₂O₃ on GaN, the barrier for holes is 0.97 eV below one group's measured value. This design may miss by another amount.", "quench_ps": 14.1, "barriers_ev": {"electrons": 0.67, "holes": 0.726}, "r2scan_gap_at_one_k_point_ev": 2.35, "largest_force_left_ev_angstrom": 0.052, "structure_from_learned_potential": {"lattice_angstrom": [[9.567, 5.524, 0.0], [-9.567, 5.524, 0.0], [0.0, 0.0, 47.342]], "sites_fractional": [["Ga", 0.9995, 0.4978, 0.5947], ["Ga", 0.1715, 0.8367, 0.5905], ["Ga", 0.0, 0.0034, 0.5934], ["Ga", 0.1671, 0.3318, 0.5928], ["Ga", 0.3341, 0.6676, 0.5912], ["Ga", 0.3324, 0.1651, 0.5906], ["Ga", 0.4983, 0.4963, 0.5913], ["Ga", 0.6666, 0.8369, 0.5946], ["Ga", 0.5014, 0.0034, 0.5931], ["Ga", 0.6712, 0.3348, 0.5937], ["Ga", 0.8305, 0.6626, 0.5901], ["Ga", 0.8393, 0.1699, 0.5908], ["N", 0.165, 0.6648, 0.5792], ["N", 0.3371, 0.0009, 0.5779], ["N", 0.1651, 0.166, 0.5786], ["N", 0.334, 0.4998, 0.579], ["N", 0.5016, 0.8359, 0.5796], ["N", 0.5044, 0.3336, 0.579], ["N", 0.6641, 0.6679, 0.5796], ["N", 0.8324, 0.998, 0.5793], ["N", 0.6687, 0.1686, 0.5793], ["N", 0.8351, 0.4979, 0.5792], ["N", 0.9996, 0.8341, 0.5792], ["N", 0.0052, 0.3382, 0.5786], ["Ga", 0.1656, 0.6655, 0.5378], ["Ga", 0.3344, 0.0001, 0.5371], ["Ga", 0.1658, 0.1664, 0.5376], ["Ga", 0.333, 0.4995, 0.5376], ["Ga", 0.5008, 0.8342, 0.5381], ["Ga", 0.5013, 0.3335, 0.5376], ["Ga", 0.666, 0.6674, 0.5378], ["Ga", 0.8331, 0.9991, 0.5379], ["Ga", 0.6667, 0.167, 0.538], ["Ga", 0.8338, 0.4988, 0.5378], ["Ga", 0.0002, 0.8341, 0.5377], ["Ga", 0.0012, 0.3348, 0.5377], ["N", 0.0, 0.5, 0.5243], ["N", 0.1667, 0.8333, 0.5243], ["N", 0.0, 0.0, 0.5243], ["N", 0.1667, 0.3333, 0.5243], ["N", 0.3333, 0.6667, 0.5243], ["N", 0.3333, 0.1667, 0.5243], ["N", 0.5, 0.5, 0.5243], ["N", 0.6667, 0.8333, 0.5243], ["N", 0.5, 0.0, 0.5243], ["N", 0.6667, 0.3333, 0.5243], ["N", 0.8333, 0.6667, 0.5243], ["N", 0.8333, 0.1667, 0.5243], ["Ga", 0.0, 0.5, 0.4829], ["Ga", 0.1667, 0.8333, 0.4829], ["Ga", 0.0, 0.0, 0.4829], ["Ga", 0.1667, 0.3333, 0.4829], ["Ga", 0.3333, 0.6667, 0.4829], ["Ga", 0.3333, 0.1667, 0.4829], ["Ga", 0.5, 0.5, 0.4829], ["Ga", 0.6667, 0.8333, 0.4829], ["Ga", 0.5, 0.0, 0.4829], ["Ga", 0.6667, 0.3333, 0.4829], ["Ga", 0.8333, 0.6667, 0.4829], ["Ga", 0.8333, 0.1667, 0.4829], ["N", 0.1667, 0.6667, 0.4694], ["N", 0.3333, 1.0, 0.4694], ["N", 0.1667, 0.1667, 0.4694], ["N", 0.3333, 0.5, 0.4694], ["N", 0.5, 0.8333, 0.4694], ["N", 0.5, 0.3333, 0.4694], ["N", 0.6667, 0.6667, 0.4694], ["N", 0.8333, 1.0, 0.4694], ["N", 0.6667, 0.1667, 0.4694], ["N", 0.8333, 0.5, 0.4694], ["N", 0.0, 0.8333, 0.4694], ["N", 1.0, 0.3333, 0.4694], ["Ga", 0.1667, 0.6667, 0.4281], ["Ga", 0.3333, 1.0, 0.4281], ["Ga", 0.1667, 0.1667, 0.4281], ["Ga", 0.3333, 0.5, 0.4281], ["Ga", 0.5, 0.8333, 0.4281], ["Ga", 0.5, 0.3333, 0.4281], ["Ga", 0.6667, 0.6667, 0.4281], ["Ga", 0.8333, 1.0, 0.4281], ["Ga", 0.6667, 0.1667, 0.4281], ["Ga", 0.8333, 0.5, 0.4281], ["Ga", 0.0, 0.8333, 0.4281], ["Ga", 1.0, 0.3333, 0.4281], ["N", 0.0, 0.5, 0.4146], ["N", 0.1667, 0.8333, 0.4146], ["N", 0.0, 0.0, 0.4146], ["N", 0.1667, 0.3333, 0.4146], ["N", 0.3333, 0.6667, 0.4146], ["N", 0.3333, 0.1667, 0.4146], ["N", 0.5, 0.5, 0.4146], ["N", 0.6667, 0.8333, 0.4146], ["N", 0.5, 0.0, 0.4146], ["N", 0.6667, 0.3333, 0.4146], ["N", 0.8333, 0.6667, 0.4146], ["N", 0.8333, 0.1667, 0.4146], ["Ga", 0.0, 0.5, 0.3732], ["Ga", 0.1667, 0.8333, 0.3732], ["Ga", 0.0, 0.0, 0.3732], ["Ga", 0.1667, 0.3333, 0.3732], ["Ga", 0.3333, 0.6667, 0.3732], ["Ga", 0.3333, 0.1667, 0.3732], ["Ga", 0.5, 0.5, 0.3732], ["Ga", 0.6667, 0.8333, 0.3732], ["Ga", 0.5, 0.0, 0.3732], ["Ga", 0.6667, 0.3333, 0.3732], ["Ga", 0.8333, 0.6667, 0.3732], ["Ga", 0.8333, 0.1667, 0.3732], ["N", 0.1667, 0.6667, 0.3597], ["N", 0.3333, 1.0, 0.3597], ["N", 0.1667, 0.1667, 0.3597], ["N", 0.3333, 0.5, 0.3597], ["N", 0.5, 0.8333, 0.3597], ["N", 0.5, 0.3333, 0.3597], ["N", 0.6667, 0.6667, 0.3597], ["N", 0.8333, 1.0, 0.3597], ["N", 0.6667, 0.1667, 0.3597], ["N", 0.8333, 0.5, 0.3597], ["N", 0.0, 0.8333, 0.3597], ["N", 1.0, 0.3333, 0.3597], ["H", 0.3333, 1.0, 0.3381], ["H", 0.1667, 0.1667, 0.3381], ["H", 0.3333, 0.5, 0.3381], ["H", 0.5, 0.8333, 0.3381], ["H", 0.6667, 0.6667, 0.3381], ["H", 0.6667, 0.1667, 0.3381], ["H", 0.8333, 0.5, 0.3381], ["H", 0.0, 0.8333, 0.3381], ["H", 1.0, 0.3333, 0.3381], ["Ga", 0.9993, 0.5007, 0.0012], ["Ga", 0.1658, 0.83, 0.9999], ["Ga", 0.0053, 0.9999, 0.9986], ["Ga", 0.1618, 0.3312, 0.0], ["Ga", 0.3318, 0.6656, 0.9997], ["Ga", 0.335, 0.1639, 0.9991], ["Ga", 0.4938, 0.4952, 0.001], ["Ga", 0.6674, 0.833, 0.009], ["Ga", 0.4991, 0.9984, 0.9999], ["Ga", 0.6674, 0.3351, 0.9994], ["Ga", 0.8323, 0.6671, 0.0002], ["Ga", 0.8311, 0.1654, 0.9984], ["N", 0.1679, 0.667, 0.0142], ["N", 0.3324, 0.9971, 0.0134], ["N", 0.1684, 0.1663, 0.013], ["N", 0.3293, 0.4981, 0.0137], ["N", 0.5001, 0.8333, 0.0143], ["N", 0.4995, 0.3315, 0.0136], ["N", 0.6628, 0.6631, 0.0144], ["N", 0.8365, 0.0011, 0.0127], ["N", 0.6666, 0.1664, 0.0127], ["N", 0.8316, 0.5011, 0.0138], ["N", 0.9998, 0.8325, 0.0134], ["N", 0.9947, 0.3291, 0.0137], ["Ga", 0.1668, 0.667, 0.055], ["Ga", 0.3328, 0.9998, 0.0546], ["Ga", 0.1676, 0.1669, 0.0544], ["Ga", 0.3324, 0.4996, 0.0548], ["Ga", 0.4975, 0.8333, 0.056], ["Ga", 0.4998, 0.3322, 0.0547], ["Ga", 0.6663, 0.6639, 0.0561], ["Ga", 0.8368, 0.0032, 0.0554], ["Ga", 0.6671, 0.1671, 0.0543], ["Ga", 0.833, 0.4998, 0.0549], ["Ga", 0.0005, 0.8334, 0.0546], ["Ga", 0.9996, 0.333, 0.0548], ["N", 0.0, 0.5, 0.0684], ["N", 0.1667, 0.8333, 0.0684], ["N", 0.0, 0.0, 0.0684], ["N", 0.1667, 0.3333, 0.0684], ["N", 0.3333, 0.6667, 0.0684], ["N", 0.3333, 0.1667, 0.0684], ["N", 0.5, 0.5, 0.0684], ["N", 0.6667, 0.8333, 0.0684], ["N", 0.5, 0.0, 0.0684], ["N", 0.6667, 0.3333, 0.0684], ["N", 0.8333, 0.6667, 0.0684], ["N", 0.8333, 0.1667, 0.0684], ["Ga", 0.0, 0.5, 0.1097], ["Ga", 0.1667, 0.8333, 0.1097], ["Ga", 0.0, 0.0, 0.1097], ["Ga", 0.1667, 0.3333, 0.1097], ["Ga", 0.3333, 0.6667, 0.1097], ["Ga", 0.3333, 0.1667, 0.1097], ["Ga", 0.5, 0.5, 0.1097], ["Ga", 0.6667, 0.8333, 0.1097], ["Ga", 0.5, 0.0, 0.1097], ["Ga", 0.6667, 0.3333, 0.1097], ["Ga", 0.8333, 0.6667, 0.1097], ["Ga", 0.8333, 0.1667, 0.1097], ["N", 0.1667, 0.6667, 0.1232], ["N", 0.3333, 1.0, 0.1232], ["N", 0.1667, 0.1667, 0.1232], ["N", 0.3333, 0.5, 0.1232], ["N", 0.5, 0.8333, 0.1232], ["N", 0.5, 0.3333, 0.1232], ["N", 0.6667, 0.6667, 0.1232], ["N", 0.8333, 1.0, 0.1232], ["N", 0.6667, 0.1667, 0.1232], ["N", 0.8333, 0.5, 0.1232], ["N", 0.0, 0.8333, 0.1232], ["N", 1.0, 0.3333, 0.1232], ["Ga", 0.1667, 0.6667, 0.1646], ["Ga", 0.3333, 1.0, 0.1646], ["Ga", 0.1667, 0.1667, 0.1646], ["Ga", 0.3333, 0.5, 0.1646], ["Ga", 0.5, 0.8333, 0.1646], ["Ga", 0.5, 0.3333, 0.1646], ["Ga", 0.6667, 0.6667, 0.1646], ["Ga", 0.8333, 1.0, 0.1646], ["Ga", 0.6667, 0.1667, 0.1646], ["Ga", 0.8333, 0.5, 0.1646], ["Ga", 0.0, 0.8333, 0.1646], ["Ga", 1.0, 0.3333, 0.1646], ["N", 0.0, 0.5, 0.1781], ["N", 0.1667, 0.8333, 0.1781], ["N", 0.0, 0.0, 0.1781], ["N", 0.1667, 0.3333, 0.1781], ["N", 0.3333, 0.6667, 0.1781], ["N", 0.3333, 0.1667, 0.1781], ["N", 0.5, 0.5, 0.1781], ["N", 0.6667, 0.8333, 0.1781], ["N", 0.5, 0.0, 0.1781], ["N", 0.6667, 0.3333, 0.1781], ["N", 0.8333, 0.6667, 0.1781], ["N", 0.8333, 0.1667, 0.1781], ["Ga", 0.0, 0.5, 0.2194], ["Ga", 0.1667, 0.8333, 0.2194], ["Ga", 0.0, 0.0, 0.2194], ["Ga", 0.1667, 0.3333, 0.2194], ["Ga", 0.3333, 0.6667, 0.2194], ["Ga", 0.3333, 0.1667, 0.2194], ["Ga", 0.5, 0.5, 0.2194], ["Ga", 0.6667, 0.8333, 0.2194], ["Ga", 0.5, 0.0, 0.2194], ["Ga", 0.6667, 0.3333, 0.2194], ["Ga", 0.8333, 0.6667, 0.2194], ["Ga", 0.8333, 0.1667, 0.2194], ["N", 0.1667, 0.6667, 0.233], ["N", 0.3333, 1.0, 0.233], ["N", 0.1667, 0.1667, 0.233], ["N", 0.3333, 0.5, 0.233], ["N", 0.5, 0.8333, 0.233], ["N", 0.5, 0.3333, 0.233], ["N", 0.6667, 0.6667, 0.233], ["N", 0.8333, 1.0, 0.233], ["N", 0.6667, 0.1667, 0.233], ["N", 0.8333, 0.5, 0.233], ["N", 0.0, 0.8333, 0.233], ["N", 1.0, 0.3333, 0.233], ["H", 0.3333, 1.0, 0.2545], ["H", 0.1667, 0.1667, 0.2545], ["H", 0.3333, 0.5, 0.2545], ["H", 0.5, 0.8333, 0.2545], ["H", 0.6667, 0.6667, 0.2545], ["H", 0.6667, 0.1667, 0.2545], ["H", 0.8333, 0.5, 0.2545], ["H", 0.0, 0.8333, 0.2545], ["H", 1.0, 0.3333, 0.2545], ["La", 0.6276, 0.1606, 0.9308], ["Zn", 0.12, 0.8124, 0.7052], ["O", 0.4975, 0.9924, 0.9612], ["La", 0.0105, 0.3006, 0.6654], ["O", 0.4304, 0.2519, 0.6841], ["O", 0.0552, 0.1307, 0.6932], ["O", 0.7251, 0.1806, 0.7486], ["O", 0.6135, 0.5429, 0.9095], ["Zn", 0.4991, 0.3098, 0.6457], ["Zn", 0.4527, 0.0322, 0.8028], ["O", 0.1745, 0.8428, 0.6297], ["O", 0.5135, 0.6023, 0.7475], ["O", 0.2764, 0.6763, 0.7419], ["O", 0.9996, 0.9931, 0.6328], ["O", 0.0049, 0.4291, 0.9096], ["O", 0.9972, 0.7646, 0.9057], ["La", 0.5358, 0.6956, 0.9348], ["O", 0.5157, 0.0135, 0.6324], ["O", 0.3196, 0.9593, 0.8339], ["O", 0.8091, 0.9063, 0.8487], ["La", 0.1037, 0.3806, 0.8025], ["O", 0.2502, 0.2173, 0.8032], ["O", 0.5344, 0.742, 0.871], ["Zn", 0.5645, 0.4208, 0.8768], ["Zn", 0.9868, 0.819, 0.9442], ["O", 0.4054, 0.9567, 0.766], ["O", 0.3612, 0.5569, 0.8005], ["O", 0.5565, 0.9338, 0.8191], ["O", 0.9689, 0.1442, 0.7893], ["O", 0.3459, 0.3115, 0.8822], ["La", 0.8013, 0.7462, 0.75], ["O", 0.5654, 0.5058, 0.8387], ["La", 0.5188, 0.8328, 0.7481], ["O", 0.995, 0.4613, 0.6989], ["Zn", 0.1991, 0.5867, 0.7049], ["La", 0.4761, 0.1402, 0.7265], ["O", 0.251, 0.6977, 0.8758], ["O", 0.9777, 0.1487, 0.9012], ["O", 0.3363, 0.1649, 0.6285], ["O", 0.516, 0.9556, 0.7097], ["O", 0.0184, 0.5456, 0.7856], ["La", 0.4885, 0.468, 0.7056], ["O", 0.9878, 0.6838, 0.7336], ["O", 0.1611, 0.8263, 0.9603], ["O", 0.5474, 0.2391, 0.8053], ["O", 0.7239, 0.5452, 0.7782], ["Zn", 0.3226, 0.9849, 0.9439], ["O", 0.4939, 0.4956, 0.9619], ["La", 0.99, 0.9781, 0.8146], ["O", 0.3859, 0.2826, 0.7435], ["Zn", 0.3317, 0.5012, 0.6461], ["O", 0.8116, 0.6804, 0.9619], ["O", 0.3309, 0.5388, 0.6862], ["O", 0.6792, 0.3367, 0.6347], ["Zn", 0.9002, 0.0426, 0.9371], ["Zn", 0.7354, 0.0805, 0.7169], ["O", 0.2331, 0.004, 0.7181], ["O", 0.694, 0.0891, 0.888], ["La", 0.7849, 0.4756, 0.8203], ["Zn", 0.9885, 0.3355, 0.9452], ["La", 0.1327, 0.8189, 0.8655], ["O", 0.6731, 0.3443, 0.9603], ["O", 0.3963, 0.0049, 0.9058], ["Zn", 0.7986, 0.9933, 0.883], ["Zn", 0.6924, 0.168, 0.6452], ["O", 0.0114, 0.9946, 0.9598], ["O", 0.7138, 0.3828, 0.8695], ["O", 0.8195, 0.6524, 0.6296], ["O", 0.6574, 0.8271, 0.6348], ["O", 0.1293, 0.0358, 0.8567], ["O", 0.7014, 0.4179, 0.7126], ["O", 0.9984, 0.503, 0.6347], ["O", 0.9252, 0.7109, 0.8403], ["La", 0.5932, 0.7346, 0.8219], ["O", 0.3473, 0.1592, 0.9601], ["La", 0.1701, 0.6402, 0.9297], ["Zn", 0.9943, 0.8157, 0.6379], ["O", 0.8624, 0.3046, 0.8213], ["La", 0.4675, 0.8463, 0.6646], ["La", 0.3057, 0.3121, 0.9335], ["O", 0.8591, 0.1861, 0.6286], ["La", 0.2074, 0.0728, 0.6676], ["O", 0.1108, 0.3332, 0.8516], ["La", 0.8795, 0.4371, 0.7425], ["La", 0.8397, 0.9258, 0.676], ["La", 0.1552, 0.7752, 0.7695], ["La", 0.7501, 0.1056, 0.794], ["O", 0.9855, 0.8173, 0.6793], ["O", 0.3281, 0.5315, 0.9152], ["O", 0.7317, 0.8577, 0.7849], ["La", 0.7934, 0.7218, 0.882], ["O", 0.6896, 0.652, 0.6842], ["Zn", 0.1173, 0.1855, 0.8739], ["O", 0.0107, 0.5053, 0.9633], ["Zn", 0.3146, 0.5368, 0.7578], ["Zn", 0.6745, 0.5046, 0.9459], ["Zn", 0.6535, 0.6553, 0.6442], ["La", 0.3238, 0.5275, 0.8687], ["La", 0.476, 0.9198, 0.8679], ["O", 0.3561, 0.6875, 0.9618], ["O", 0.8266, 0.1554, 0.9581], ["La", 0.8386, 0.5381, 0.6736], ["O", 0.1768, 0.3349, 0.6318], ["O", 0.329, 0.6666, 0.6306], ["La", 0.3603, 0.1903, 0.8403], ["O", 0.0273, 0.9033, 0.7712], ["O", 0.2303, 0.7526, 0.6824], ["O", 0.1574, 0.3588, 0.7534], ["O", 0.7631, 0.8682, 0.9157], ["O", 0.4929, 0.4845, 0.6319], ["La", 0.1346, 0.1434, 0.745], ["Zn", 0.1606, 0.6725, 0.6451], ["La", 0.8899, 0.306, 0.8725], ["O", 0.7509, 0.9098, 0.7233], ["O", 0.7719, 0.1178, 0.6785], ["O", 0.1443, 0.3213, 0.9613], ["La", 0.4722, 0.4074, 0.7845]]}, "structure_after_r2scan": {"lattice_angstrom": [[9.567, 5.524, 0.0], [-9.567, 5.524, 0.0], [0.0, 0.0, 47.342]], "sites_fractional": [["Ga", 0.999, 0.4982, 0.5949], ["Ga", 0.1708, 0.8369, 0.5908], ["Ga", 0.9993, 0.0033, 0.5938], ["Ga", 0.1663, 0.3318, 0.5932], ["Ga", 0.3334, 0.6677, 0.5913], ["Ga", 0.3319, 0.165, 0.5908], ["Ga", 0.4976, 0.4965, 0.5915], ["Ga", 0.6662, 0.8372, 0.5948], ["Ga", 0.5005, 0.003, 0.5932], ["Ga", 0.6705, 0.3346, 0.594], ["Ga", 0.8299, 0.6626, 0.5903], ["Ga", 0.8388, 0.1704, 0.5909], ["N", 0.1647, 0.6652, 0.5792], ["N", 0.3365, 0.001, 0.5779], ["N", 0.1646, 0.1661, 0.5787], ["N", 0.3332, 0.4996, 0.579], ["N", 0.5012, 0.8359, 0.5796], ["N", 0.5039, 0.3338, 0.5791], ["N", 0.6636, 0.6682, 0.5796], ["N", 0.8321, 0.9986, 0.5794], ["N", 0.6679, 0.1686, 0.5793], ["N", 0.8345, 0.4979, 0.5792], ["N", 0.9989, 0.8342, 0.5792], ["N", 0.0052, 0.3387, 0.5786], ["Ga", 0.1656, 0.6656, 0.538], ["Ga", 0.3343, 0.0001, 0.5373], ["Ga", 0.1657, 0.1666, 0.5378], ["Ga", 0.3328, 0.4995, 0.5378], ["Ga", 0.5008, 0.8342, 0.5382], ["Ga", 0.5013, 0.3335, 0.5378], ["Ga", 0.6659, 0.6675, 0.538], ["Ga", 0.8331, 0.9992, 0.5382], ["Ga", 0.6665, 0.1671, 0.5381], ["Ga", 0.8338, 0.4988, 0.538], ["Ga", 0.0001, 0.8342, 0.5379], ["Ga", 0.0014, 0.335, 0.5379], ["N", 0.0, 0.5, 0.5243], ["N", 0.1667, 0.8333, 0.5243], ["N", 0.0, 0.0, 0.5243], ["N", 0.1667, 0.3333, 0.5243], ["N", 0.3333, 0.6667, 0.5243], ["N", 0.3333, 0.1667, 0.5243], ["N", 0.5, 0.5, 0.5243], ["N", 0.6667, 0.8333, 0.5243], ["N", 0.5, 0.0, 0.5243], ["N", 0.6667, 0.3333, 0.5243], ["N", 0.8333, 0.6667, 0.5243], ["N", 0.8333, 0.1667, 0.5243], ["Ga", 0.0, 0.5, 0.4829], ["Ga", 0.1667, 0.8333, 0.4829], ["Ga", 0.0, 0.0, 0.4829], ["Ga", 0.1667, 0.3333, 0.4829], ["Ga", 0.3333, 0.6667, 0.4829], ["Ga", 0.3333, 0.1667, 0.4829], ["Ga", 0.5, 0.5, 0.4829], ["Ga", 0.6667, 0.8333, 0.4829], ["Ga", 0.5, 0.0, 0.4829], ["Ga", 0.6667, 0.3333, 0.4829], ["Ga", 0.8333, 0.6667, 0.4829], ["Ga", 0.8333, 0.1667, 0.4829], ["N", 0.1667, 0.6667, 0.4694], ["N", 0.3333, 1.0, 0.4694], ["N", 0.1667, 0.1667, 0.4694], ["N", 0.3333, 0.5, 0.4694], ["N", 0.5, 0.8333, 0.4694], ["N", 0.5, 0.3333, 0.4694], ["N", 0.6667, 0.6667, 0.4694], ["N", 0.8333, 1.0, 0.4694], ["N", 0.6667, 0.1667, 0.4694], ["N", 0.8333, 0.5, 0.4694], ["N", 0.0, 0.8333, 0.4694], ["N", 1.0, 0.3333, 0.4694], ["Ga", 0.1667, 0.6667, 0.4281], ["Ga", 0.3333, 1.0, 0.4281], ["Ga", 0.1667, 0.1667, 0.4281], ["Ga", 0.3333, 0.5, 0.4281], ["Ga", 0.5, 0.8333, 0.4281], ["Ga", 0.5, 0.3333, 0.4281], ["Ga", 0.6667, 0.6667, 0.4281], ["Ga", 0.8333, 1.0, 0.4281], ["Ga", 0.6667, 0.1667, 0.4281], ["Ga", 0.8333, 0.5, 0.4281], ["Ga", 0.0, 0.8333, 0.4281], ["Ga", 1.0, 0.3333, 0.4281], ["N", 0.0, 0.5, 0.4146], ["N", 0.1667, 0.8333, 0.4146], ["N", 0.0, 0.0, 0.4146], ["N", 0.1667, 0.3333, 0.4146], ["N", 0.3333, 0.6667, 0.4146], ["N", 0.3333, 0.1667, 0.4146], ["N", 0.5, 0.5, 0.4146], ["N", 0.6667, 0.8333, 0.4146], ["N", 0.5, 0.0, 0.4146], ["N", 0.6667, 0.3333, 0.4146], ["N", 0.8333, 0.6667, 0.4146], ["N", 0.8333, 0.1667, 0.4146], ["Ga", 0.0, 0.5, 0.3732], ["Ga", 0.1667, 0.8333, 0.3732], ["Ga", 0.0, 0.0, 0.3732], ["Ga", 0.1667, 0.3333, 0.3732], ["Ga", 0.3333, 0.6667, 0.3732], ["Ga", 0.3333, 0.1667, 0.3732], ["Ga", 0.5, 0.5, 0.3732], ["Ga", 0.6667, 0.8333, 0.3732], ["Ga", 0.5, 0.0, 0.3732], ["Ga", 0.6667, 0.3333, 0.3732], ["Ga", 0.8333, 0.6667, 0.3732], ["Ga", 0.8333, 0.1667, 0.3732], ["N", 0.1667, 0.6667, 0.3597], ["N", 0.3333, 1.0, 0.3597], ["N", 0.1667, 0.1667, 0.3597], ["N", 0.3333, 0.5, 0.3597], ["N", 0.5, 0.8333, 0.3597], ["N", 0.5, 0.3333, 0.3597], ["N", 0.6667, 0.6667, 0.3597], ["N", 0.8333, 1.0, 0.3597], ["N", 0.6667, 0.1667, 0.3597], ["N", 0.8333, 0.5, 0.3597], ["N", 0.0, 0.8333, 0.3597], ["N", 1.0, 0.3333, 0.3597], ["H", 0.3333, 1.0, 0.3381], ["H", 0.1667, 0.1667, 0.3381], ["H", 0.3333, 0.5, 0.3381], ["H", 0.5, 0.8333, 0.3381], ["H", 0.6667, 0.6667, 0.3381], ["H", 0.6667, 0.1667, 0.3381], ["H", 0.8333, 0.5, 0.3381], ["H", 0.0, 0.8333, 0.3381], ["H", 1.0, 0.3333, 0.3381], ["Ga", 0.9997, 0.5011, 0.0009], ["Ga", 0.1665, 0.831, 0.9997], ["Ga", 0.0052, 0.0001, 0.9987], ["Ga", 0.1615, 0.3311, 0.9997], ["Ga", 0.3321, 0.6667, 0.9991], ["Ga", 0.3351, 0.1649, 0.9989], ["Ga", 0.4942, 0.4966, 0.0007], ["Ga", 0.6678, 0.8336, 0.0086], ["Ga", 0.4996, 0.9996, 0.9996], ["Ga", 0.6675, 0.3358, 0.9993], ["Ga", 0.833, 0.6674, 0.0001], ["Ga", 0.8312, 0.1663, 0.9983], ["N", 0.1684, 0.6678, 0.0141], ["N", 0.3329, 0.9982, 0.0134], ["N", 0.1686, 0.1667, 0.0131], ["N", 0.3291, 0.4989, 0.0134], ["N", 0.5005, 0.8342, 0.0142], ["N", 0.4997, 0.3327, 0.0135], ["N", 0.6635, 0.6639, 0.0144], ["N", 0.8368, 0.0021, 0.0128], ["N", 0.667, 0.1675, 0.0128], ["N", 0.8323, 0.5014, 0.0139], ["N", 0.0005, 0.833, 0.0135], ["N", 0.9952, 0.3297, 0.0137], ["Ga", 0.1669, 0.6671, 0.0547], ["Ga", 0.3328, 0.9999, 0.0544], ["Ga", 0.1677, 0.1671, 0.0542], ["Ga", 0.3322, 0.4997, 0.0545], ["Ga", 0.4975, 0.8334, 0.0556], ["Ga", 0.4998, 0.3325, 0.0545], ["Ga", 0.6663, 0.664, 0.0558], ["Ga", 0.8368, 0.0034, 0.0552], ["Ga", 0.6671, 0.1673, 0.0541], ["Ga", 0.8331, 0.4998, 0.0547], ["Ga", 0.0006, 0.8334, 0.0545], ["Ga", 0.9996, 0.333, 0.0546], ["N", 0.0, 0.5, 0.0684], ["N", 0.1667, 0.8333, 0.0684], ["N", 0.0, 0.0, 0.0684], ["N", 0.1667, 0.3333, 0.0684], ["N", 0.3333, 0.6667, 0.0684], ["N", 0.3333, 0.1667, 0.0684], ["N", 0.5, 0.5, 0.0684], ["N", 0.6667, 0.8333, 0.0684], ["N", 0.5, 0.0, 0.0684], ["N", 0.6667, 0.3333, 0.0684], ["N", 0.8333, 0.6667, 0.0684], ["N", 0.8333, 0.1667, 0.0684], ["Ga", 0.0, 0.5, 0.1097], ["Ga", 0.1667, 0.8333, 0.1097], ["Ga", 0.0, 0.0, 0.1097], ["Ga", 0.1667, 0.3333, 0.1097], ["Ga", 0.3333, 0.6667, 0.1097], ["Ga", 0.3333, 0.1667, 0.1097], ["Ga", 0.5, 0.5, 0.1097], ["Ga", 0.6667, 0.8333, 0.1097], ["Ga", 0.5, 0.0, 0.1097], ["Ga", 0.6667, 0.3333, 0.1097], ["Ga", 0.8333, 0.6667, 0.1097], ["Ga", 0.8333, 0.1667, 0.1097], ["N", 0.1667, 0.6667, 0.1232], ["N", 0.3333, 1.0, 0.1232], ["N", 0.1667, 0.1667, 0.1232], ["N", 0.3333, 0.5, 0.1232], ["N", 0.5, 0.8333, 0.1232], ["N", 0.5, 0.3333, 0.1232], ["N", 0.6667, 0.6667, 0.1232], ["N", 0.8333, 1.0, 0.1232], ["N", 0.6667, 0.1667, 0.1232], ["N", 0.8333, 0.5, 0.1232], ["N", 0.0, 0.8333, 0.1232], ["N", 1.0, 0.3333, 0.1232], ["Ga", 0.1667, 0.6667, 0.1646], ["Ga", 0.3333, 1.0, 0.1646], ["Ga", 0.1667, 0.1667, 0.1646], ["Ga", 0.3333, 0.5, 0.1646], ["Ga", 0.5, 0.8333, 0.1646], ["Ga", 0.5, 0.3333, 0.1646], ["Ga", 0.6667, 0.6667, 0.1646], ["Ga", 0.8333, 1.0, 0.1646], ["Ga", 0.6667, 0.1667, 0.1646], ["Ga", 0.8333, 0.5, 0.1646], ["Ga", 0.0, 0.8333, 0.1646], ["Ga", 1.0, 0.3333, 0.1646], ["N", 0.0, 0.5, 0.1781], ["N", 0.1667, 0.8333, 0.1781], ["N", 0.0, 0.0, 0.1781], ["N", 0.1667, 0.3333, 0.1781], ["N", 0.3333, 0.6667, 0.1781], ["N", 0.3333, 0.1667, 0.1781], ["N", 0.5, 0.5, 0.1781], ["N", 0.6667, 0.8333, 0.1781], ["N", 0.5, 0.0, 0.1781], ["N", 0.6667, 0.3333, 0.1781], ["N", 0.8333, 0.6667, 0.1781], ["N", 0.8333, 0.1667, 0.1781], ["Ga", 0.0, 0.5, 0.2194], ["Ga", 0.1667, 0.8333, 0.2194], ["Ga", 0.0, 0.0, 0.2194], ["Ga", 0.1667, 0.3333, 0.2194], ["Ga", 0.3333, 0.6667, 0.2194], ["Ga", 0.3333, 0.1667, 0.2194], ["Ga", 0.5, 0.5, 0.2194], ["Ga", 0.6667, 0.8333, 0.2194], ["Ga", 0.5, 0.0, 0.2194], ["Ga", 0.6667, 0.3333, 0.2194], ["Ga", 0.8333, 0.6667, 0.2194], ["Ga", 0.8333, 0.1667, 0.2194], ["N", 0.1667, 0.6667, 0.233], ["N", 0.3333, 1.0, 0.233], ["N", 0.1667, 0.1667, 0.233], ["N", 0.3333, 0.5, 0.233], ["N", 0.5, 0.8333, 0.233], ["N", 0.5, 0.3333, 0.233], ["N", 0.6667, 0.6667, 0.233], ["N", 0.8333, 1.0, 0.233], ["N", 0.6667, 0.1667, 0.233], ["N", 0.8333, 0.5, 0.233], ["N", 0.0, 0.8333, 0.233], ["N", 1.0, 0.3333, 0.233], ["H", 0.3333, 1.0, 0.2545], ["H", 0.1667, 0.1667, 0.2545], ["H", 0.3333, 0.5, 0.2545], ["H", 0.5, 0.8333, 0.2545], ["H", 0.6667, 0.6667, 0.2545], ["H", 0.6667, 0.1667, 0.2545], ["H", 0.8333, 0.5, 0.2545], ["H", 0.0, 0.8333, 0.2545], ["H", 1.0, 0.3333, 0.2545], ["La", 0.6289, 0.1642, 0.9302], ["Zn", 0.1204, 0.8135, 0.7054], ["O", 0.4986, 0.9975, 0.9611], ["La", 0.0073, 0.3018, 0.6658], ["O", 0.4281, 0.2563, 0.6842], ["O", 0.0523, 0.1333, 0.6932], ["O", 0.7219, 0.1825, 0.7484], ["O", 0.6107, 0.54, 0.9094], ["Zn", 0.4983, 0.3108, 0.6461], ["Zn", 0.4528, 0.0333, 0.8028], ["O", 0.1728, 0.8422, 0.6297], ["O", 0.5171, 0.6072, 0.7485], ["O", 0.2789, 0.6783, 0.742], ["O", 0.9971, 0.9919, 0.633], ["O", 0.0011, 0.4281, 0.9092], ["O", 0.9984, 0.7618, 0.906], ["La", 0.5313, 0.6969, 0.933], ["O", 0.5141, 0.0113, 0.6324], ["O", 0.315, 0.9561, 0.8332], ["O", 0.806, 0.9025, 0.8497], ["La", 0.1032, 0.3789, 0.8021], ["O", 0.2505, 0.2235, 0.8038], ["O", 0.5307, 0.742, 0.8728], ["Zn", 0.5628, 0.4182, 0.8766], ["Zn", 0.9871, 0.8185, 0.9441], ["O", 0.4059, 0.9587, 0.7658], ["O", 0.3608, 0.5588, 0.8016], ["O", 0.5564, 0.9354, 0.8184], ["O", 0.9708, 0.1438, 0.7876], ["O", 0.3433, 0.3121, 0.882], ["La", 0.8033, 0.7464, 0.7505], ["O", 0.5716, 0.5104, 0.839], ["La", 0.5183, 0.8352, 0.7484], ["O", 0.9919, 0.4628, 0.699], ["Zn", 0.1966, 0.5855, 0.7055], ["La", 0.4733, 0.1407, 0.7265], ["O", 0.2499, 0.7018, 0.8765], ["O", 0.9748, 0.1471, 0.9015], ["O", 0.3367, 0.1653, 0.6286], ["O", 0.518, 0.9567, 0.7093], ["O", 0.0193, 0.5454, 0.7858], ["La", 0.4892, 0.4709, 0.7064], ["O", 0.9883, 0.6857, 0.7337], ["O", 0.1622, 0.8279, 0.9602], ["O", 0.5423, 0.2404, 0.8057], ["O", 0.7271, 0.5367, 0.7767], ["Zn", 0.3232, 0.9876, 0.9436], ["O", 0.495, 0.4993, 0.9618], ["La", 0.9851, 0.9759, 0.8147], ["O", 0.3865, 0.2844, 0.7438], ["Zn", 0.3301, 0.5002, 0.6466], ["O", 0.8143, 0.6781, 0.962], ["O", 0.3292, 0.5377, 0.6865], ["O", 0.6771, 0.3359, 0.6347], ["Zn", 0.8987, 0.0422, 0.9375], ["Zn", 0.7334, 0.0825, 0.7168], ["O", 0.233, 0.0072, 0.7173], ["O", 0.6915, 0.0856, 0.8881], ["La", 0.783, 0.4726, 0.8205], ["Zn", 0.9886, 0.3338, 0.9445], ["La", 0.1305, 0.8203, 0.8651], ["O", 0.672, 0.3451, 0.9603], ["O", 0.398, 0.0098, 0.9055], ["Zn", 0.7965, 0.9897, 0.884], ["Zn", 0.6897, 0.1665, 0.6455], ["O", 0.0066, 0.9902, 0.9601], ["O", 0.7089, 0.3752, 0.8696], ["O", 0.8176, 0.6531, 0.6297], ["O", 0.6566, 0.8276, 0.6349], ["O", 0.1252, 0.0347, 0.857], ["O", 0.6988, 0.422, 0.7121], ["O", 0.9976, 0.5044, 0.6347], ["O", 0.9216, 0.7052, 0.841], ["La", 0.5919, 0.7349, 0.8226], ["O", 0.345, 0.1609, 0.96], ["La", 0.1658, 0.6406, 0.929], ["Zn", 0.9931, 0.8152, 0.6384], ["O", 0.8595, 0.3003, 0.8209], ["La", 0.4668, 0.8449, 0.6649], ["La", 0.308, 0.3163, 0.933], ["O", 0.8574, 0.1894, 0.6285], ["La", 0.2044, 0.0775, 0.6678], ["O", 0.1065, 0.3319, 0.8516], ["La", 0.8727, 0.4399, 0.7435], ["La", 0.8368, 0.9257, 0.6767], ["La", 0.1554, 0.7753, 0.7702], ["La", 0.7509, 0.1038, 0.7931], ["O", 0.985, 0.8184, 0.6796], ["O", 0.3209, 0.5291, 0.9151], ["O", 0.7404, 0.856, 0.7869], ["La", 0.7931, 0.7191, 0.8823], ["O", 0.6879, 0.6571, 0.6844], ["Zn", 0.1165, 0.1867, 0.8743], ["O", 0.0109, 0.5024, 0.9632], ["Zn", 0.3176, 0.541, 0.7587], ["Zn", 0.6728, 0.5056, 0.9458], ["Zn", 0.6513, 0.655, 0.6443], ["La", 0.3183, 0.5266, 0.8684], ["La", 0.4745, 0.9203, 0.8678], ["O", 0.3557, 0.6916, 0.9613], ["O", 0.8251, 0.1552, 0.9582], ["La", 0.8381, 0.5397, 0.674], ["O", 0.1745, 0.3342, 0.6321], ["O", 0.3276, 0.6653, 0.6306], ["La", 0.3561, 0.1868, 0.8404], ["O", 0.0301, 0.9037, 0.7718], ["O", 0.23, 0.7515, 0.6826], ["O", 0.1621, 0.3633, 0.7532], ["O", 0.7624, 0.8663, 0.9167], ["O", 0.4912, 0.4847, 0.6318], ["La", 0.1335, 0.1457, 0.7454], ["Zn", 0.1603, 0.6728, 0.6455], ["La", 0.8861, 0.3011, 0.8724], ["O", 0.7535, 0.9141, 0.7245], ["O", 0.7704, 0.1164, 0.6783], ["O", 0.1421, 0.3167, 0.9612], ["La", 0.4724, 0.4083, 0.7849]]}, "definitions": "The barrier for holes is the channel's valence edge less the insulator's, and that for electrons is the insulator's conduction edge less the channel's. By our own rule, the glass's valence edge passes over one filled level for every 20 anions, which in oxides usually puts it 0.2 to 0.7 eV under the highest, and with nitrogen can put it further. Its conduction edge passes over up to as many empty levels that are spread over fewer than ten atoms.", "notes_on_the_results": {"known_limit": "Against 12 measured cases on GaN and SiC, ten of this method's conduction edges were within about 0.8 eV, as often high as low. MgO's was about 3 eV too low, and that of an oxide of Al and Ti 1.5 eV too high. So a change in the barrier for electrons between insulators was no better than predicting none. "}, "run_times": ["r²SCAN and HSE06 on the channel's crystal (4 atoms): 11 s on 16 vCPUs (Intel Xeon).", "melt, quench and vibrations of the glass with PET-MAD, 6 runs (108 atoms): 960 to 1,277 s each on 4 vCPUs (Intel Xeon).", "r²SCAN relaxation of the glass in the DFT code, 6 runs (108 atoms): 142 to 634 s each on 16 vCPUs (AMD EPYC).", "levels of the glass in the DFT code, once with HSE06 and twice with dielectric-dependent PBE0, 6 runs (108 atoms): 348 to 656 s each on 16 vCPUs (AMD EPYC, Intel Xeon).", "melt and quench of the insulator on the channel with PET-MAD, 10 runs (285 atoms): 551 to 1,093 s each on 16 vCPUs (Intel Xeon).", "r²SCAN relaxation of the stack in the DFT code, 10 runs (375 atoms): 330 to 702 s each on 16 vCPUs (AMD EPYC, Intel Xeon)."]}